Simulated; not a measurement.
{"formula": "ZnAlF5", "space_group": "Immm", "property": "Bader charges", "method": {"name": "r²SCAN, with Bader's analysis of the density", "program": "our DFT code", "known_error": "In our tests on over 100 crystals, our DFT code's and VASP's mean charges of an element differed by 0.01 e in the median, and by about 0.3 e at most, in perchlorates, where our DFT code's match a calculation with all the electrons."}, "notes": ["Sites are numbered by element in the order of the structure's list, and are given only where an element's atoms differ by 0.05 e or more.", "A Bader charge is not an oxidation state: in a salt it's usually smaller, and in an alloy it also counts how the atoms share the space.", "Our own script averages the atoms' charges, and gives any maximum of the density on a bond between two like atoms of a non-metal or metalloid to those atoms.", "The remaining notes are on the crystal's structure and ground state.", "The gap of a halide in r²SCAN is typically 25 to 35% too narrow, by our tests."], "values": {"mean_charges_e": {"Zn": 1.56, "Al": 2.65, "F": -0.84}, "charges_of_unlike_sites_e": {"F1": -0.89, "F2": -0.83, "F3": -0.83}, "mean_basin_volumes_Å3": {"Zn": 9.2, "Al": 3.0, "F": 13.7}}, "structure": {"cell": {"a": 3.538, "b": 6.165, "c": 7.375}, "sites": [["Zn", "2a", 0, 0, 0], ["Al", "2c", 0.5, 0.5, 0], ["F", "2d", 0.5, 0, 0.5], ["F", "4h", 0, 0.2946, 0.5], ["F", "4i", 0, 0, 0.2572]], "relaxed_in": "r²SCAN", "starting_structure": "a calculated one, made by putting other elements into a structure from the Materials Project or the Crystallography Open Database and relaxing it with the learned potential PET-OMat"}, "ground_state": {"method": "r²SCAN", "program": "our DFT code", "energy_above_hull_meV_per_atom": 43, "magnetic_order": "none"}, "run_times": {"this_property": ["Our DFT code, r²SCAN single point with Bader charges (7 atoms, 540 k-points): 10 s on 4 vCPUs (AMD EPYC)."]}}